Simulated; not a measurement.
{"formula": "RbLuNiS3", "space_group": "P2_1/m", "property": "magnetic ordering temperature, exchange couplings and magnons", "method": {"name": "r²SCAN+rVV10 fit to collinear orders' energies, with a classical Monte Carlo", "program": "The DFT code and UppASD 6.0.2", "known_error": "On insulators in our tests, it came within a quarter of the measured ordering temperature for 8 of 17, and was mostly too high."}, "notes": ["These values belong to the calculated collinear order, which may well not be the real one, and another order would have others.", "The couplings are from the energies of collinear orders, with the relaxed crystal held. 12 runs were made, in cells of up to 24 atoms. The k-meshes have 36 to 72 points. The order's distortion, which is averaged out of the structure, is left out of these runs too. It lowers the calculated order, so the model can understate that order's stability and its ordering temperature.", "The model leaves out anisotropy, which can hold a collinear order against a small gain.", "The Curie–Weiss temperature is much rougher than an ordering temperature, and can have the wrong sign where couplings compete.", "A coupling's neighbours are the number of such pairs that an atom of its first site has, on average.", "With the same couplings, quantum spins S would have mean-field and Curie–Weiss temperatures (S + 1)/S times as large as these classical ones.", "For Cr, Mn, Fe and Ni, r²SCAN's couplings are about 1.2 to 2.2 times too strong (judging by Alaei et al., arXiv:2504.15764). Classical spins order too low, which partly hides that in the temperature.", "The remaining notes are on the crystal's structure and ground state.", "r²SCAN's large moments can open a gap in a chalcogenide or pnictide of Fe, Co or Ni that is really a metal, as FeSe is, though a real gap may also be over twice as wide.", "r²SCAN+rVV10 can choose the wrong magnetic order, or give one to a crystal that really has none."], "caution": "Some of these results are doubtful; see the notes after them.", "structure": {"cell": {"a": 8.875, "b": 3.869, "c": 9.172, "beta": 109.6}, "sites": [["Rb", "2e", 0.2034, 0.25, 0.2353], ["Lu", "2e", 0.6672, 0.25, 0.1403], ["Ni", "2e", 0.0798, 0.25, 0.5935], ["S", "2e", 0.1232, 0.25, 0.8516], ["S", "2e", 0.5315, 0.25, 0.8383], ["S", "2e", 0.8177, 0.25, 0.458]], "relaxed_in": "r²SCAN+rVV10", "starting_structure": "a calculated one from the Open Quantum Materials Database"}, "values": {"neel_temperature_K": null, "mean_field_temperature_K": null, "curie_weiss_temperature_K": 39, "model_keeps_the_order": false, "magnon_bandwidth_meV": null, "mean_spins_with_what_they_induce_μB": {"Ni": 1.6}, "chief_couplings": [{"pair": "Ni–Ni", "distance_Å": 2.66, "neighbours": 2, "spins": "half opposed", "J_meV": 20.6}, {"pair": "Ni–Ni", "distance_Å": 3.87, "neighbours": 2, "spins": "opposed", "J_meV": -15.5}]}, "ground_state": {"method": "r²SCAN+rVV10", "program": "dft", "energy_above_hull_meV_per_atom": 71, "magnetic_order": "antiferromagnetic"}, "notes_on_the_results": {"notes": ["They are fitted to E = −Σ J e·e over pairs of unit vectors, so a positive J favours parallel spins. There are 4 couplings, out to 8.4 Å, which take in those of longer bonds. Of the couplings, 2 are too small to tell from none, and taken as none. The fit has no separate term for one bond within that reach, at 6.08 Å, so its coupling is either missing or taken in by others. The fit misses the energies by 1.5 meV per spin, where those energies span 53 meV per spin. So large a misfit could hide weak couplings that matter, so the results are rough.", "All of one atom's couplings add up to: Ni +31.1 meV. In such a sum each counts as positive where it favours this order. In the model, parallel spins lie 10 meV per spin above this order, with the structure held.", "Cooled in UppASD, the model ends in a spiral or canted state, 3.4 meV per spin below this order. That gain is 18.1% of the cooled state's energy. In that state the Ni–Ni pairs at 2.66 Å that are opposed in this order have a mean cosine of +0.34, and the Ni–Ni pairs at 2.66 Å that are parallel in this order have a mean cosine of +0.34.", "In a classical Monte Carlo (UppASD) the cooled state orders at 6.3 K, against 146 K in mean field. Since that state isn't the collinear order that was calculated, neither of its temperatures is given as a value. Its couplings of over a twentieth of the strongest join the spins only into chains. The Monte Carlo's figure then rests on what little holds the order together, and on the shape of the sample that was simulated, so it isn't given as a value. Whether and where the real crystal orders would also depend on quantum fluctuations and on the anisotropy, which is left out.", "The remaining notes are on the crystal's structure and ground state.", "In its magnetic order, a distortion strains the crystal by up to 0.6% and shifts atoms by up to 0.02 Å, which is averaged out in the structure that is given."]}, "run_times": {"this_property": ["r²SCAN+rVV10 single point, 12 runs (spin-polarised): from 13 s (12 atoms, 72 k-points) to 39 s (24 atoms, 36 k-points) on 16 vCPUs (Intel Xeon), summing to 5.3 min.", "UppASD, classical Heisenberg Monte Carlo temperature scan with the model's ground state (4 spins and 8 couplings per cell, supercells of some thousands of spins): 2.1 min on 16 vCPUs (AMD EPYC).", "Together these used 2.0 vCPU-hours."]}}